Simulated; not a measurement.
{"fragment": "Al(N(CH3)2)3", "formula": "AlC6H18N3", "covered_by": "Sc*, 21 in the cell, or 10.3 a nm²", "face": "Al₃Sc(111)", "about": "Part of a network of reactions for the thermal atomic layer deposition of Al3Sc on itself. The slab was cut from the crystal at rev-vdW-DF2's lattice (a = 4.094 Å), and is 7.3 Å thick, with its lowest 50% of atoms held and Al and Sc outermost. In rev-vdW-DF2 it had the lowest surface energy of 9 endings of 5 low-index faces that aren't polar, each in its smallest cell, at chemical potentials midway between those of the film's equilibria with its two neighbouring solids. In rev-vdW-DF2's tests of this slab with Cl, CO and an adatom, a finer k-mesh than the energies' moved an energy of adsorption by up to 0.03 eV (2.3%), a wider cell (where the site was the same) by 0.04 eV (2.8%), and more held layers by 0.11 eV (7.6%), where the percentages are of those energies' mean size.", "method": "Plane-wave PAW DFT in our DFT code. rev-vdW-DF2 made the structures and vibrations, from starts that learned potentials proposed, and r²SCAN+rVV10, optB88-vdW and RPBE are single points on those structures. optB88-vdW is close kin to rev-vdW-DF2, so their agreement shows little. RPBE has no dispersion, so it binds large fragments too weakly, to the slab and to each other. A star marks what is adsorbed. Energies are electronic, with no zero-point energy unless they say so. PET-MAD ran with D3 dispersion. The slab is Al84Sc28, with its lowest 56 atoms held, in a cell of 2.03 nm² by 27.5 Å, with a dipole correction. Its k-mesh is 2×2 shifted for structures and 2×2 shifted for energies, which are extrapolated from a Gaussian smearing of 0.2 eV. Each energy had a search for lower electronic states. rev-vdW-DF2's also tested for a magnet, and the other methods have spin only where it found one. But r²SCAN+rVV10, which favours magnets, was tried with spin on this layer in any case. In a bond or a structure the slab's atoms are marked (s) and the layer's (l), and z is from the slab's highest atom under the layer alone. Atoms count as bonded within 1.22 times the sum of their covalent radii plus 0.1 Å, and hollows of different stacking aren't told apart. Wavenumbers are with the slab held still, so by the reduced mass the stretch of a bond to one of its atoms is too low, by up to about half where that atom is much the lighter. The layer is held still too, so the stretch of a heavy atom's bond to one of its light atoms can be several times too low. The layer serves as the surface. Its atoms stay near their places in the lowest arrangement found in which all touch the slab, and none of the slab's moves by over about 1.8 Å. Each energy is taken against that layer alone. Whatever the equation names is added to the whole layer. Whether such a layer would form, or last at a process's temperature, isn't tested here.", "the_layer_alone_in_rev-vdW-DF2": {"copies_by_their_bonds": {"Sc to 3 Al": 14, "Sc to 1 Sc": 7}, "contacts_of_bonding_length_between_copies": {"Sc–Sc": 63}}, "known_errors": ["Against 9 binding energies of H, O and small molecules on Ru, Rh and Ir, derived from measurements, the mean absolute error was 0.33 eV (29% of the mean size) in rev-vdW-DF2, 0.49 (43%) in r²SCAN+rVV10, 0.33 (29%) in optB88-vdW and 0.29 (25%) in RPBE. In rev-vdW-DF2, all of them were too strong. RPBE's error is mostly that of NH₃ and two alkanes, which it binds too weakly or not at all. In rev-vdW-DF2, 7 differences between them of over 0.2 eV (0.61 on average) were 25% off, and 100% had the right sign. So rev-vdW-DF2 missed our pass mark (0.2 eV and 25%, with differences under 50% off and 85% right in sign). Trends between faces are barely tested. No measured case had a halogen, a precursor or a large ligand, or was on Mo or a compound.", "In all 26 whole reactions that were checked against tabulated enthalpies (of metal halides, carbonyls and RuO₄), all four methods put the way from the gaseous precursor to the film too far uphill, by a mean 1.6 to 1.9 eV a molecule (47% to 57% of the mean size). Their spread doesn't show this error, and how it's shared among the steps is unknown.", "That check is of clean faces. Among spectators only two values were checked, water's binding among O on Ru and CO's barrier to burning among O on Rh (with 0.44 of a layer, against the measured 0.5), and the mean absolute error was 0.18 eV (20% of the mean size) in rev-vdW-DF2, 0.33 (37%) in r²SCAN+rVV10, 0.18 (21%) in optB88-vdW and 0.27 (30%) in RPBE. These are too few for a pass.", "A lower arrangement may exist. A fragment that is no step's reactant has seldom had such a start.", "Of 161 random states and tops on covered faces, a search twice as long from another seed found one lower by over 0.1 eV for 29 (18%), by 1.12 eV at most, and only a higher one for 25. It found one for 1 of the 2 that had none.", "In 14 random cases with no spin in the narrower cells, VASP's r²SCAN+rVV10 gave the saddles' heights over their two ends within 0.008 eV of this program's on average (1.0% of their mean size), and 0.04 eV at worst."], "search": "The learned potential PET-MAD relaxed 112 starts, and then 96 changes to the lowest. The starts brought the free molecule down onto the layer, and as that could bond its centre to the surface, 72 more were docked. Another learned potential relaxed the lowest again, with more starts. DFT relaxed 4 of the proposed structures.", "reaction": "Al(N(CH3)2)3(g) → Al(N(CH3)2)3*", "its_energy_eV": {"covered": {"rev-vdW-DF2": -3.81, "r²SCAN+rVV10": -4.16, "optB88-vdW": -3.91, "RPBE": -2.46, "range": "1.70 eV, 47% of their mean size (0.35 eV without RPBE)", "signs": "agree"}, "clean": {"rev-vdW-DF2": -2.03, "r²SCAN+rVV10": -2.13, "optB88-vdW": -2.14, "RPBE": -0.32}}, "rise_from_the_clean_face_eV": {"rev-vdW-DF2": -1.77, "r²SCAN+rVV10": -2.03, "optB88-vdW": -1.77, "RPBE": -2.14, "range": "0.37 eV, 19% of their mean size (0.26 eV without RPBE)", "signs": "agree"}, "in_rev-vdW-DF2": {"bonded": "Al to 4 Sc; C to 1 Sc (×3); N to 1 Sc (×3)", "bonded_on_the_clean_face": "Al to 2 Al and 1 Sc; N to 1 Sc; N to 1 Al", "bonds_to_the_slab_Å": {"Al1–Sc(l)": [2.85, 3.03, 3.03, 3.03], "C2–Sc(l)": [2.81], "N6–Sc(l)": [2.22], "N15–Sc(l)": [2.22], "C16–Sc(l)": [2.81], "N24–Sc(l)": [2.22], "C25–Sc(l)": [2.8]}, "own_bonds_Å": {"Al1–N6": 2.02, "C2–N6": 1.47, "N6–C7": 1.48, "Al1–N15": 2.01, "C11–N15": 1.48, "N15–C16": 1.47, "Al1–N24": 2.01, "C20–N24": 1.47, "N24–C25": 1.47}, "bader_charge_e": -1.54, "bader_charges_e": {"Al1": 0.99, "C2": 0.27, "N6": -1.35, "C7": 0.3, "C11": 0.3, "N15": -1.35, "C16": 0.27, "C20": 0.3, "N24": -1.35, "C25": 0.27}, "work_function_eV": {"the_layer_alone": 3.72, "with_it": 3.11}, "wavenumbers_cm-1": "52 62 65 76 86 87 118 119 147 167 174 175 178 204 206 247 249 249 287 295 296 297 349 350 386 386 435 500 501 517 872 872 879 1019 1022 1022 1057 1059 1060 1099 1104 1105 1124 1124 1126 1188 1188 1189 1376 1380 1381 1400 1404 1404 1408 1409 1412 1429 1435 1436 1448 1448 1454 1461 1461 1469 2844 2846 2849 2871 2873 2876 2896 2898 2899 2917 2918 2921 2924 2925 2926 3038 3039 3042", "structure_Å": "Al1 0.00 0.00 4.90; C2 -0.74 -2.77 5.98; H3 0.04 -3.14 5.28; H4 -0.31 -2.78 7.00; H5 -1.56 -3.52 5.98; N6 -1.23 -1.45 5.58; C7 -2.40 -1.12 6.41; H8 -3.06 -2.00 6.51; H9 -3.00 -0.32 5.96; H10 -2.11 -0.82 7.44; C11 2.18 -1.52 6.39; H12 1.78 -1.44 7.42; H13 3.27 -1.66 6.48; H14 1.78 -2.43 5.93; N15 1.87 -0.34 5.58; C16 2.77 0.75 5.99; H17 3.82 0.41 5.98; H18 2.56 1.11 7.02; H19 2.69 1.61 5.30; C20 0.22 2.65 6.41; H21 1.21 2.76 5.96; H22 -0.21 3.66 6.49; H23 0.34 2.25 7.44; N24 -0.64 1.78 5.58; C25 -2.04 2.03 5.98; H26 -2.27 3.11 5.95; H27 -2.73 1.53 5.28; H28 -2.26 1.67 7.00; Sc(l) -1.79 -2.01 3.50; Sc(l) -0.84 2.55 3.50; Sc(l) 0.00 0.00 2.04; Sc(l) 2.63 -0.54 3.50"}, "doubts": ["Some of these results are doubtful; see the notes after them."], "notes_on_the_results": {"doubts": ["Al(N(CH3)2)3* moves an atom of the slab or the layer by 0.87 Å, so it doesn't simply lie on the face as that was cut.", "Al(N(CH3)2)3* has a moment in r²SCAN+rVV10 that differs from rev-vdW-DF2's by over 2 μB, so that energy may include the slab's own magnetism.", "The layer alone has a moment in r²SCAN+rVV10 that differs from rev-vdW-DF2's by over 2 μB, so that energy may include the slab's own magnetism."]}, "run_times": ["a search for a fragment's layers with the learned potential PET-MAD (147 atoms): 5,693 s on 16 vCPUs (Intel Xeon).", "anneals by molecular dynamics, and relaxations with a learned potential, and not DFT (133 atoms): 142 s on one shared H100.", "relaxations with a learned potential, and not DFT, 2 runs (133 to 161 atoms): 1 to 49 s each on one shared H100.", "rev-vdW-DF2 relaxation of a slab in our DFT code, 9 runs (133 to 161 atoms): 259 to 2,177 s each on 16 vCPUs (AMD EPYC, Intel Xeon).", "rev-vdW-DF2 single point on a slab in our DFT code, with a search for lower electronic states, 4 runs (133 to 161 atoms): 81 to 1,473 s each on 16 vCPUs (Intel Xeon).", "a search for a fragment's poses with the learned potential PET-MAD (161 atoms): 2,984 s on 16 vCPUs (Intel Xeon).", "r²SCAN+rVV10 single point on a slab in our DFT code, with a search for lower electronic states, 3 runs (133 to 161 atoms): 214 to 1,227 s each on 16 vCPUs (AMD EPYC, Intel Xeon).", "optB88-vdW single point on a slab in our DFT code, with a search for lower electronic states, 2 runs (133 to 161 atoms): 54 to 171 s each on 16 vCPUs (AMD EPYC, Intel Xeon).", "RPBE single point on a slab in our DFT code, with a search for lower electronic states, 2 runs (133 to 161 atoms): 66 to 70 s each on 16 vCPUs (Intel Xeon).", "rev-vdW-DF2 force constants of an adsorbate by finite differences in our DFT code, 5 runs (161 atoms): 1,109 to 2,313 s each on 16 vCPUs (AMD EPYC, Intel Xeon).", "a single point in our DFT code, with no result as it passed its time limit: 10,804 s on 16 vCPUs (Intel Xeon).", "r²SCAN+rVV10 single point on a slab in our DFT code, with a search for lower electronic states (161 atoms): 2,202 s on 32 vCPUs (AMD EPYC)."]}